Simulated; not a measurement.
{"formula": "CaMn7O12", "space_group": "Im-3", "property": "Bader charges", "method": {"name": "r²SCAN+U (U = 1.7 eV on Mn), with Bader's analysis of the density", "program": "our DFT code", "known_error": "In our tests on over 100 crystals, our DFT code's and VASP's mean charges of an element differed by 0.01 e in the median, and by about 0.3 e at most, in perchlorates, where our DFT code's match a calculation with all the electrons."}, "notes": ["Sites are numbered by element in the order of the structure's list, and are given only where an element's atoms differ by 0.05 e or more.", "A Bader charge is not an oxidation state: in a salt it's usually smaller, and in an alloy it also counts how the atoms share the space.", "Our own script averages the atoms' charges, and gives any maximum of the density on a bond between two like atoms of a non-metal or metalloid to those atoms.", "Electrons between the atoms, as in an electride, count as an atom's unless the density has a maximum there.", "The remaining notes are on the crystal's structure and ground state.", "r²SCAN+U can choose the wrong magnetic order, or give one to a crystal that really has none."], "caution": "The crystal's structure or ground state is in some doubt; see the notes after the results.", "values": {"mean_charges_e": {"Ca": 1.63, "Mn": 1.85, "O": -1.21}, "charges_of_unlike_sites_e": {"Mn1": 1.8, "Mn2": 1.88}, "mean_basin_volumes_Å3": {"Ca": 11.2, "Mn": 7.9, "O": 11.3}}, "structure": {"cell": {"a": 7.388}, "sites": [["Ca", "2a", 0, 0, 0], ["Mn", "6b", 0, 0.5, 0.5], ["Mn", "8c", 0.25, 0.25, 0.25], ["O", "24g", 0, 0.1783, 0.309]], "relaxed_in": "r²SCAN+U (U = 1.7 eV on Mn)", "starting_structure": "a calculated one from the Materials Project"}, "ground_state": {"method": "r²SCAN+U", "program": "our DFT code", "energy_above_hull_meV_per_atom": 0, "magnetic_order": "ferromagnetic", "kind_of_order_is_decided_in_this_method": false}, "notes_on_the_results": {"notes": ["The remaining notes are on the crystal's structure and ground state.", "The Mn ions lie on a symmetry axis and, by a rough count from the net moment, may have their d level partly filled, and no run started from a Jahn–Teller distortion that alternates from ion to ion. So r²SCAN+U could have missed a gap that needs such a distortion, or an order of the orbitals or charges.", "The ground state's Fermi level lies about 1.0 eV above a gap of about 0.5 eV, with 3 electrons between them for every 20 atoms.", "The crystal comes out as a metal with its U, which suits insulators: a U favours moments, and an order of charges or orbitals that would open a gap can be missed."]}, "run_times": {"this_property": ["Our DFT code, r²SCAN+U single point with Bader charges (20 atoms, 8×8×8 k-mesh, spin-polarised): 30 s on 16 vCPUs (AMD EPYC)."]}}